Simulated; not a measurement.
{"formula": "CsLiZrS3", "space_group": "Cmcm", "property": "band gap", "method": {"name": "HSE06, without phonons or spin–orbit coupling, but for the values that name the coupling", "program": "dft", "known_error": "In our tests on 150 semiconductors to which it gave 1 to 4 eV, HSE06 missed the measured gap by 0.3 eV on average, and was up to about 1 eV too narrow in ionic ones."}, "notes": ["Coordinates of k are in the reciprocal axes of the conventional cell."], "values": {"band_gap_eV": 2.19, "gap_type": "indirect", "valence_top_at": "Γ", "conduction_bottom_at": "zone-boundary point k = (0.5, 0.5, 0)", "least_direct_gap_eV": 2.47, "least_direct_gap_at": "Γ", "band_gap_with_spin_orbit_eV": 2.17}, "structure": {"cell": {"a": 3.846, "b": 15.249, "c": 10.089}, "sites": [["Cs", "4c", 0, 0.2626, 0.25], ["Li", "4c", 0, 0.5418, 0.25], ["Zr", "4a", 0, 0, 0], ["S", "4c", 0, 0.9555, 0.25], ["S", "8f", 0, 0.3891, 0.5433]], "relaxed_in": "r²SCAN", "starting_structure": "a calculated one, made by putting other elements into a structure from the Materials Project or the Crystallography Open Database and relaxing it with the learned potential PET-OMat"}, "ground_state": {"method": "r²SCAN", "program": "dft", "energy_above_hull_meV_per_atom": 7, "band_gap_eV": 1.66, "magnetic_order": "none"}, "notes_on_the_results": {"notes": ["The gap with spin–orbit coupling is HSE06's, less the 0.02 eV that the coupling takes from the gap in r²SCAN on this structure."]}, "run_times": {"this_property": ["HSE06 single point with band energies (12 atoms, 48 k-points, bands at 5 k-points): 18 s on 16 vCPUs (AMD EPYC).", "r²SCAN+SOC single point with band energies (12 atoms, 48 k-points, with a search for the band edges over many further k-points): 10 s on 16 vCPUs (AMD EPYC).", "Together these used 7.5 vCPU-minutes.", "Of these, the runs added for a study of the band edges with spin–orbit coupling (methods run: r²SCAN+SOC) used 2.7 vCPU-minutes.", "A calculation may also rest on runs that weren't added for it."]}}